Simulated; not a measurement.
{"formula": "Ni9AlGe2", "space_group": "P4/mmm", "property": "magnetic moments under pressure", "method": {"name": "r²SCAN, from cells of slightly less and more volume with the shape and atoms relaxed, at 0 K", "program": "dft", "known_error": "In our tests of r²SCAN on three strongly magnetic metals, the net moment's fall with pressure was within 12% of the measured one in two of them, but three times too small in YFe₂, and in 29 crystals whose d ln m/d ln V was 1 or more, another meta-GGA found no magnetic order in half, and typically differed by a factor of two in the rest."}, "caution": "The crystal's structure or ground state is in some doubt; see the notes after the results.", "values": {"log_moment_slope_with_log_volume": 1.24, "hydrostatic_bulk_modulus_GPa": 210}, "structure": {"cell": {"a": 3.529, "c": 10.603}, "sites": [["Ni", "1a", 0, 0, 0], ["Ni", "2e", 0, 0.5, 0.5], ["Ni", "2g", 0, 0, 0.3341], ["Ni", "4i", 0, 0.5, 0.1664], ["Al", "1c", 0.5, 0.5, 0], ["Ge", "2h", 0.5, 0.5, 0.3319]], "relaxed_in": "r²SCAN", "starting_structure": "a calculated one from the Alexandria database"}, "ground_state": {"method": "r²SCAN", "program": "dft", "energy_above_hull_meV_per_atom": 0, "magnetic_order": "ferromagnetic", "kind_of_order_is_decided_in_this_method": false}, "notes_on_the_results": {"notes": ["With 2% less and more volume (steps of 0.02 in ln V), and the shape and atoms relaxed, in the same magnetic order, the pressure changes by +4.41 and −4.00 GPa, which is a bulk modulus of 210 GPa. Each 1% of volume changes a by 0.33% and c by 0.33%.", "The integral of the spin density's size, which is 0.19 μB per atom, changes by −2.46% when squeezed and by +2.49% when stretched, so d ln m/d ln V is 1.24. The net moment changes by −0.022 and +0.022 μB per formula unit.", "The remaining notes are on the crystal's structure and ground state.", "The magnetic order is undecided, since the lowest states are too close to rank with confidence. DFT often gives a metal weak moments that the real one lacks, so this one's may not be real."]}, "run_times": {"this_property": ["r²SCAN relaxation in a fixed cell, 7 runs (12 atoms, 726 k-points, spin-polarised): from 18 s (1 step) to 34 s (3 steps) on 16 vCPUs (AMD EPYC), summing to 3.0 min."]}}